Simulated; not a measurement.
{"material": "Bi(0001) on Mo-ended SrMoO₃(001) (cubic perovskite structure)", "family": "metal films on metallic oxides", "design": {"metal": "Bi(0001)", "substrate": "SrMoO3(001):Mo"}, "interface": "Bi(0001) on Mo-ended SrMoO₃(001) (cubic perovskite structure)", "metal_structure": "α-arsenic", "model": "A clean film on a clean face, at 0 K. It is strained to a common cell with at least six of its atoms to a layer, and never to a smaller one or a multiple of that, even where the two lattices match, so it usually meets the face at many different sites. The work of adhesion is the work to part them, or twice the metal's surface energy if that is less. The contact angle follows from it by the Young–Dupré equation.", "method": "r²SCAN+rVV10 with PAW at 450 eV, in the DFT code. The learned potential PET-MAD searched for the face's reconstruction and the film's placing, and DFT relaxed the lowest that it found, with the ceramic's lower half held and the film's outer layers rigid. There is no dipole correction. Each material's crystal and surface energy, and an insulator's band edges, were calculated once beforehand, and aren't among this design's timed runs.", "check_against_measurements": {"summary": "No measurement of wetting was found for these crystals, so the values are unchecked. On insulating oxides and halides, the same method's changes were 0.73 J/m² off, against 0.84 for predicting none.", "properties": {}}, "warnings": ["This face's ending names its highest atoms, or an ionic crystal's highest cation, which needn't make up its whole outer plane.", "There is no spin–orbit coupling, which weakens the bonds of metallic bismuth, and lowers the conduction edge of a compound of lead or bismuth."], "caution": "Some of these results are doubtful; see the notes after them.", "work_of_adhesion_J_per_m2": 0.62, "work_to_part_J_per_m2": 0.95, "work_to_part_before_sides_relax_J_per_m2": 1.42, "work_to_part_by_PET_MAD_J_per_m2": 0.59, "contact_angle_degrees": 0, "metal_surface_energy_J_per_m2": 0.31, "ceramic_surface_energy_mean_of_both_faces_J_per_m2": 1.56, "first_layer_above_highest_ceramic_atom_angstrom": 2.78, "first_layer_to_nearest_ceramic_atom": {"Bi–Sr": {"least_angstrom": 5.01, "mean_angstrom": 5.18}, "Bi–O": {"least_angstrom": 2.98, "mean_angstrom": 3.21}, "Bi–Mo": {"least_angstrom": 2.86, "mean_angstrom": 2.9}}, "in_the_top_angstrom_of_a_cell_of_the_bare_face": "2 O and 1 Mo", "area_angstrom2": 109.8, "film_principal_strains": [0.0603, -0.0246], "angle_as_laid_between_film_shortest_in_plane_bond_and_face_shortest_repeat_degrees": 0.0, "k_mesh": [3, 2, 1], "crystals": ["SrMoO₃ is indexed in Pm-3m, with a = 3.961 Å, as DFT relaxed it. It started from the Materials Project's entry mp-18747, which PET-MAD relaxed first.", "Bi is indexed in R-3m, with a = 4.521 Å, c = 12.034 Å, as DFT relaxed it. It started from the Crystallography Open Database's entry 9009658, which PET-MAD relaxed first."], "structure_relaxed_by_PET_MAD": {"cell_angstrom": [[3.961, 7.922, 0.0], [-11.883, 3.961, 0.0], [0.0, 0.0, 33.567]], "elements": ["Sr", "Sr", "Sr", "Sr", "Sr", "Sr", "Sr", "O", "O", "O", "O", "O", "O", "O", "Mo", "Mo", "Mo", "Mo", "Mo", "Mo", "Mo", "O", "O", "O", "O", "O", "O", "O", "O", "O", "O", "O", "O", "O", "O", "Sr", "Sr", "Sr", "Sr", "Sr", "Sr", "Sr", "O", "O", "O", "O", "O", "O", "O", "Mo", "Mo", "Mo", "Mo", "Mo", "Mo", "Mo", "O", "O", "O", "O", "O", "O", "O", "O", "O", "O", "O", "O", "O", "O", "Sr", "Sr", "Sr", "Sr", "Sr", "Sr", "Sr", "O", "O", "O", "O", "O", "O", "O", "Mo", "Mo", "Mo", "Mo", "Mo", "Mo", "Mo", "O", "O", "O", "O", "O", "O", "O", "O", "O", "O", "O", "O", "O", "O", "Bi", "Bi", "Bi", "Bi", "Bi", "Bi", "Bi", "Bi", "Bi", "Bi", "Bi", "Bi", "Bi", "Bi", "Bi", "Bi", "Bi", "Bi", "Bi", "Bi", "Bi", "Bi", "Bi", "Bi", "Bi", "Bi", "Bi", "Bi", "Bi", "Bi", "Bi", "Bi", "Bi", "Bi", "Bi", "Bi"], "positions_angstrom": [[-5.93, 5.946, 5.728], [-5.93, 9.906, 5.728], [-1.969, 5.946, 5.728], [-5.93, 1.985, 5.728], [-9.891, 5.946, 5.728], [1.992, 5.946, 5.728], [-1.969, 1.985, 5.728], [-7.926, 3.96, 5.5], [-7.926, 7.921, 5.5], [-3.965, 3.96, 5.5], [-3.965, 7.921, 5.5], [3.957, 7.921, 5.5], [-0.004, 3.96, 5.5], [-0.004, 7.921, 5.5], [-7.922, 3.962, 7.504], [-7.922, 7.923, 7.504], [-3.961, 3.962, 7.504], [-3.961, 7.923, 7.504], [-0.0, 0.001, 7.504], [-0.0, 3.962, 7.504], [-0.0, 7.923, 7.504], [-5.942, 3.962, 7.519], [-5.942, 7.923, 7.519], [-1.981, 3.962, 7.519], [-1.981, 7.923, 7.519], [-9.903, 3.962, 7.519], [1.98, 3.962, 7.519], [1.98, 7.923, 7.519], [-7.922, 5.942, 7.52], [-7.922, 9.903, 7.52], [-3.96, 5.942, 7.52], [-3.96, 9.903, 7.52], [0.0, 1.981, 7.52], [0.0, 5.942, 7.52], [-3.96, 1.981, 7.52], [-5.941, 5.941, 9.514], [-5.941, 9.902, 9.514], [-1.98, 5.941, 9.514], [-5.941, 1.98, 9.514], [-9.902, 5.941, 9.514], [1.98, 5.941, 9.514], [-1.98, 1.98, 9.514], [-7.922, 3.961, 9.514], [-7.922, 7.922, 9.514], [-3.961, 3.961, 9.514], [-3.961, 7.922, 9.514], [0.0, 0.0, 9.514], [0.0, 3.961, 9.514], [0.0, 7.922, 9.514], [-7.919, 3.962, 11.475], [-7.917, 7.921, 11.484], [-3.965, 3.964, 11.48], [-3.958, 7.919, 11.483], [0.001, -0.001, 11.458], [-0.002, 3.962, 11.481], [-0.002, 7.922, 11.475], [-5.939, 3.962, 11.456], [-5.938, 7.922, 11.473], [-1.982, 3.962, 11.472], [-1.981, 7.922, 11.46], [-9.898, 3.962, 11.454], [1.983, 3.962, 11.471], [1.979, 7.922, 11.452], [-7.918, 5.943, 11.466], [-7.916, 9.898, 11.454], [-3.958, 5.94, 11.47], [-3.957, 9.9, 11.471], [0.002, 1.982, 11.457], [0.004, 5.941, 11.464], [-3.959, 1.982, 11.464], [-5.942, 5.958, 13.647], [-5.93, 9.864, 13.608], [-1.99, 5.939, 13.634], [-5.942, 1.981, 13.623], [-9.887, 5.99, 13.607], [1.977, 5.908, 13.603], [-2.002, 2.027, 13.602], [-7.885, 3.968, 13.447], [-7.917, 7.925, 13.476], [-3.96, 3.958, 13.47], [-3.961, 7.916, 13.475], [-11.886, 3.948, 13.415], [0.008, 3.967, 13.459], [-0.027, 7.933, 13.449], [-7.94, 3.965, 15.408], [-7.91, 7.931, 15.47], [-3.984, 3.965, 15.449], [-3.934, 7.925, 15.454], [-11.885, 3.978, 15.324], [-0.003, 3.978, 15.447], [0.022, 7.923, 15.412], [-5.971, 3.964, 15.399], [-5.92, 7.928, 15.437], [-1.997, 3.97, 15.416], [-1.948, 7.922, 15.406], [-9.924, 3.972, 15.266], [1.982, 3.973, 15.435], [2.006, 7.932, 15.286], [-7.925, 5.945, 15.425], [-7.914, 9.932, 15.401], [-3.958, 5.943, 15.428], [-3.956, 9.91, 15.403], [-0.0, 1.975, 15.369], [0.011, 5.948, 15.394], [-3.958, 1.982, 15.422], [-5.27, 11.853, 18.22], [-3.773, 15.957, 18.444], [-8.312, 15.826, 18.373], [-12.777, 15.892, 18.391], [-6.754, 19.76, 18.269], [-11.163, 19.826, 18.428], [-3.297, 13.336, 19.93], [-1.483, 17.282, 19.955], [-6.166, 17.225, 19.93], [-10.625, 17.224, 19.971], [-8.051, 12.978, 19.347], [-8.858, 21.194, 19.924], [-2.922, 10.611, 22.443], [-0.942, 14.572, 22.443], [-5.563, 14.572, 22.443], [-10.184, 14.572, 22.443], [-3.582, 18.533, 22.443], [-8.203, 18.533, 22.443], [-5.342, 11.931, 24.055], [-3.362, 15.892, 24.055], [-7.983, 15.892, 24.055], [-12.604, 15.892, 24.055], [-6.003, 19.853, 24.055], [-10.624, 19.853, 24.055], [-3.142, 13.251, 26.454], [-1.162, 17.212, 26.454], [-5.783, 17.212, 26.454], [-10.404, 17.212, 26.454], [-7.763, 13.251, 26.454], [-8.423, 21.173, 26.454], [-2.922, 10.611, 28.067], [-0.942, 14.572, 28.067], [-5.563, 14.572, 28.067], [-10.184, 14.572, 28.067], [-3.582, 18.533, 28.067], [-8.203, 18.533, 28.067]]}, "structure_relaxed_by_DFT": {"cell_angstrom": [[3.961, 7.922, 0.0], [-11.883, 3.961, 0.0], [0.0, 0.0, 33.567]], "elements": ["Sr", "Sr", "Sr", "Sr", "Sr", "Sr", "Sr", "O", "O", "O", "O", "O", "O", "O", "Mo", "Mo", "Mo", "Mo", "Mo", "Mo", "Mo", "O", "O", "O", "O", "O", "O", "O", "O", "O", "O", "O", "O", "O", "O", "Sr", "Sr", "Sr", "Sr", "Sr", "Sr", "Sr", "O", "O", "O", "O", "O", "O", "O", "Mo", "Mo", "Mo", "Mo", "Mo", "Mo", "Mo", "O", "O", "O", "O", "O", "O", "O", "O", "O", "O", "O", "O", "O", "O", "Sr", "Sr", "Sr", "Sr", "Sr", "Sr", "Sr", "O", "O", "O", "O", "O", "O", "O", "Mo", "Mo", "Mo", "Mo", "Mo", "Mo", "Mo", "O", "O", "O", "O", "O", "O", "O", "O", "O", "O", "O", "O", "O", "O", "Bi", "Bi", "Bi", "Bi", "Bi", "Bi", "Bi", "Bi", "Bi", "Bi", "Bi", "Bi", "Bi", "Bi", "Bi", "Bi", "Bi", "Bi", "Bi", "Bi", "Bi", "Bi", "Bi", "Bi", "Bi", "Bi", "Bi", "Bi", "Bi", "Bi", "Bi", "Bi", "Bi", "Bi", "Bi", "Bi"], "positions_angstrom": [[-5.93, 5.946, 5.728], [-5.93, 9.906, 5.728], [-1.969, 5.946, 5.728], [-5.93, 1.985, 5.728], [-9.891, 5.946, 5.728], [1.992, 5.946, 5.728], [-1.969, 1.985, 5.728], [-7.926, 3.96, 5.5], [-7.926, 7.921, 5.5], [-3.965, 3.96, 5.5], [-3.965, 7.921, 5.5], [3.957, 7.921, 5.5], [-0.004, 3.96, 5.5], [-0.004, 7.921, 5.5], [-7.922, 3.962, 7.504], [-7.922, 7.923, 7.504], [-3.961, 3.962, 7.504], [-3.961, 7.923, 7.504], [-0.0, 0.001, 7.504], [-0.0, 3.962, 7.504], [-0.0, 7.923, 7.504], [-5.942, 3.962, 7.519], [-5.942, 7.923, 7.519], [-1.981, 3.962, 7.519], [-1.981, 7.923, 7.519], [-9.903, 3.962, 7.519], [1.98, 3.962, 7.519], [1.98, 7.923, 7.519], [-7.922, 5.942, 7.52], [-7.922, 9.903, 7.52], [-3.96, 5.942, 7.52], [-3.96, 9.903, 7.52], [0.0, 1.981, 7.52], [0.0, 5.942, 7.52], [-3.96, 1.981, 7.52], [-5.941, 5.941, 9.514], [-5.941, 9.902, 9.514], [-1.98, 5.941, 9.514], [-5.941, 1.98, 9.514], [-9.902, 5.941, 9.514], [1.98, 5.941, 9.514], [-1.98, 1.98, 9.514], [-7.922, 3.961, 9.514], [-7.922, 7.922, 9.514], [-3.961, 3.961, 9.514], [-3.961, 7.922, 9.514], [0.0, 0.0, 9.514], [0.0, 3.961, 9.514], [0.0, 7.922, 9.514], [-7.93, 3.957, 11.467], [-7.924, 7.919, 11.469], [-3.969, 3.957, 11.468], [-3.964, 7.917, 11.471], [-0.005, -0.003, 11.469], [-0.004, 3.961, 11.466], [-0.0, 7.918, 11.465], [-5.946, 3.955, 11.445], [-5.945, 7.917, 11.453], [-1.985, 3.96, 11.449], [-1.985, 7.918, 11.45], [-9.907, 3.96, 11.444], [1.978, 3.958, 11.447], [1.977, 7.919, 11.441], [-7.926, 5.94, 11.448], [-7.924, 9.897, 11.438], [-3.966, 5.937, 11.452], [-3.966, 9.898, 11.455], [-0.005, 1.979, 11.456], [-0.003, 5.941, 11.439], [-3.965, 1.977, 11.445], [-5.962, 5.947, 13.612], [-5.971, 9.889, 13.606], [-1.993, 5.926, 13.599], [-5.949, 1.963, 13.591], [-9.914, 5.946, 13.603], [1.992, 5.929, 13.602], [-1.994, 1.977, 13.596], [-7.917, 3.971, 13.401], [-7.93, 7.926, 13.425], [-3.963, 3.946, 13.42], [-3.975, 7.904, 13.422], [-11.898, 3.92, 13.398], [0.004, 3.984, 13.4], [-0.015, 7.928, 13.404], [-7.946, 3.942, 15.414], [-7.927, 7.92, 15.465], [-3.996, 3.949, 15.429], [-3.955, 7.909, 15.438], [-11.906, 3.966, 15.467], [-0.015, 3.96, 15.428], [-0.004, 7.901, 15.428], [-5.974, 3.947, 15.361], [-5.938, 7.915, 15.42], [-2.009, 3.955, 15.383], [-1.975, 7.903, 15.375], [-9.939, 3.958, 15.312], [1.969, 3.958, 15.423], [1.986, 7.918, 15.338], [-7.933, 5.93, 15.406], [-7.935, 9.906, 15.438], [-3.977, 5.927, 15.4], [-3.972, 9.89, 15.362], [-0.015, 1.985, 15.326], [-0.007, 5.929, 15.369], [-3.982, 1.966, 15.404], [-4.969, 11.826, 18.117], [-3.8, 15.955, 18.34], [-8.273, 15.454, 18.245], [-12.711, 15.828, 18.286], [-7.126, 19.568, 18.162], [-11.274, 19.697, 18.33], [-3.083, 13.347, 19.802], [-1.501, 17.297, 19.813], [-6.26, 17.069, 19.782], [-10.428, 17.05, 19.768], [-8.054, 12.342, 18.438], [-9.036, 21.14, 19.808], [-3.053, 10.646, 22.19], [-1.072, 14.607, 22.19], [-5.693, 14.607, 22.19], [-10.314, 14.607, 22.19], [-3.713, 18.568, 22.19], [-8.334, 18.568, 22.19], [-5.473, 11.967, 23.802], [-3.493, 15.928, 23.802], [-8.114, 15.928, 23.802], [-12.735, 15.928, 23.802], [-6.134, 19.889, 23.802], [-10.755, 19.889, 23.802], [-3.273, 13.287, 26.201], [-1.292, 17.248, 26.201], [-5.913, 17.248, 26.201], [-10.534, 17.248, 26.201], [-7.894, 13.287, 26.201], [-8.554, 21.209, 26.201], [-3.053, 10.646, 27.814], [-1.072, 14.607, 27.814], [-5.693, 14.607, 27.814], [-10.314, 14.607, 27.814], [-3.713, 18.568, 27.814], [-8.334, 18.568, 27.814]]}, "work_of_adhesion_is_capped": "The calculated work to part is larger than the metal's own work of cohesion, so the work of adhesion is the latter. The work to part is the interface's, and a margin of under about 0.1 J/m² doesn't settle which would break first.", "notes_on_the_results": {"known_limit": "There is no Hubbard U, and no spin unless the metal is a magnet, so the oxide's metal ions at the cut face may be poorly described. "}, "run_times": ["search of a film's placings with PET-MAD (141 atoms): 157 s on 16 vCPUs (AMD EPYC).", "r²SCAN+rVV10 relaxation of a slab, 5 runs (36 to 141 atoms): 30 to 1,174 s each on 16 vCPUs (AMD EPYC, Intel Xeon)."]}